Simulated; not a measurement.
{"material": "amorphous SiO₂/largely crystalline HfO₂ with an oxide layer of 75% Gd and 25% Be", "family": "dipole layers between amorphous silica and largely crystalline hafnia", "design": {"dopant": "Be", "codopant": "Gd", "share": 75}, "added_cations_1e14_per_cm2": {"Be": 1.81, "Gd": 5.44}, "method": "Learned potentials made this structure. NEP89 quenched the two films, and PET-MAD relaxed them, and then, with every mass set to 25 u, melted the middle of the stack at 5000 K, held it at 3200 K for 4.5 ps, cooled it to 1400 K in 9 ps and then to 100 K, and relaxed it. r²SCAN in VASP at 420 eV (PAW, Γ point, dipole correction) then relaxed it for up to 12 steps, towards 0.12 eV/Å. Atoms tagged 0 stayed where the potentials put them, and those tagged 2 moved as one body. A threshold shift is the vacuum step of a blank, which is the same stack with a layer of HfO₂, less this stack's. The learned potential is poor for open 4f shells, so it melted Y in place of Gd, and only the DFT relaxation tells the two apart. There Gd is trivalent, with its 4f electrons held in the core, so their levels are left out of the gap. Our DFT code has no PAW file of Eu, Gd or Yb with 4f in the core, so VASP calculated these cells. The undoped ones are our DFT code's.", "check_against_measurements": "This method missed its check: for six elements, differences between mean shifts were 0.32 V off, where 0.25 was allowed and predicting no change gives 0.44. That supports a large change's direction, and not its size. The other quantities are unchecked. No measured shift was compared for Be. Measured with Gd alone, in other stacks: about −0.35 V from a cap of unknown dose, though +0.11 V without the gate's silicon overlayer (Caraveo-Frescas et al., Applied Physics Letters, 2012).", "limits": "There is no silicon channel, gate metal or fixed charge, and the layer was put at the interface by hand. The potentials have no explicit long-range electrostatics. PET-MAD's energies favour large dipoles more than r²SCAN's do, so it probably exaggerates differences between layers. The slab's free faces can set its gap. The melt's height is fixed by an assumed volume for each oxide, which the added thickness mostly repeats.", "note": "This is one small glass. Its step scatters from glass to glass by 0.6 to 1.2 V, depending on the layer, so only the mean of many is a prediction. A state's shares are of its weight inside VASP's PAW spheres, and another division would give other shares.", "zero_of_the_shifts": "The blank only adds HfO₂ to HfO₂, which should shift nothing, yet its vacuum step lies 0.26 ± 0.05 V from that of the stack with no layer, for an unknown cause. So the zero of these shifts is unsure by about that much, and those from the blank were mostly more negative than the measured ones.", "threshold_shift_of_all_cells_V": {"mean": -0.339, "standard_error": 0.062, "cells": 125, "mean_from_the_stack_with_no_layer": -0.072}, "r2SCAN": {"vacuum_step_hafnia_less_silica_eV": -0.614, "slab_gap_eV": 4.354, "highest_filled_state_shares": {"Si": 0.0, "O": 0.92, "Hf": 0.06, "Gd": 0.02, "Be": 0.0}, "lowest_empty_state_shares": {"Si": 0.04, "O": 0.23, "Hf": 0.3, "Gd": 0.44, "Be": 0.0}, "threshold_shift_V": -0.895, "largest_force_left_eV_per_angstrom": 0.085, "dopants": {"Be": {"effective_coordination_number": 2.95, "oxygen_bond_angstrom": 1.561, "share_of_its_oxygens_on_Si": 0.33, "share_of_its_oxygens_on_Hf": 0.67}, "Gd": {"effective_coordination_number": 5.35, "oxygen_bond_angstrom": 2.277, "share_of_its_oxygens_on_Si": 0.31, "share_of_its_oxygens_on_Hf": 0.77}}, "Si_O_Si_bridges": 44, "oxygens_on_one_Si": 8, "O_O_bonds": 0}, "structure_from_the_learned_potentials": {"cell_angstrom": [10.5, 10.5, 29.0], "elements": "Si O O O O O O Si O Si O O Si O Si Si O O O O O O O Si O Si Si Si O Si O O Si O Si O O O Si Si O O O O O O Si Si O O O O O O Si Si O O O O O Si Si O O O O Si O Si O Si O Hf Hf O Hf Hf Hf O O Hf Hf O O Hf Hf O Hf O O O O O O O Hf O Hf Hf O O O Hf O O O O O O Hf O O Hf O O O Hf O O O Hf O O O Hf O Hf O O O O O O O Hf Hf O Hf Hf O O O O O O O Gd Gd O O O Gd O O O O Gd Gd O Be Be Gd", "tags": "0001010101010001011001101010100111000001011010011110001100101100101111101222212122212212112121222111122122112211111112222221122111212121122121111111111111111111111", "positions_angstrom": [[4.192, 7.309, 6.305], [10.113, 2.678, 6.981], [5.676, 0.878, 5.183], [4.529, 4.528, 12.053], [7.445, 2.252, 6.688], [3.607, 8.496, 12.537], [2.158, 2.069, 6.459], [5.128, 8.721, 11.919], [2.629, 6.923, 6.077], [9.356, 1.08, 14.022], [1.363, 6.406, 8.405], [2.353, 5.23, 10.636], [7.486, 5.762, 8.639], [6.693, 7.176, 8.526], [5.198, 10.013, 6.002], [8.575, 0.301, 9.801], [8.448, 8.192, 6.438], [7.734, 5.347, 10.168], [7.989, 8.502, 14.195], [10.499, 6.681, 6.038], [5.989, 3.708, 5.315], [3.79, 3.187, 10.052], [1.686, 7.673, 10.659], [3.377, 1.341, 7.255], [1.311, 8.202, 13.323], [1.363, 6.176, 6.777], [0.671, 0.659, 11.437], [5.959, 2.256, 6.065], [5.99, 2.366, 12.601], [1.162, 3.162, 7.141], [6.44, 9.789, 7.023], [8.559, 6.944, 12.2], [1.251, 6.237, 10.016], [10.023, 0.068, 10.461], [8.837, 1.728, 7.285], [5.156, 6.067, 5.945], [8.263, 9.516, 8.841], [6.666, 4.734, 7.685], [5.213, 7.354, 9.143], [8.876, 5.554, 11.338], [4.788, 8.552, 5.399], [7.78, 0.775, 13.526], [4.746, 5.891, 9.793], [4.737, 2.256, 7.165], [7.44, 0.635, 10.92], [1.644, 3.34, 8.696], [6.424, 5.077, 6.091], [6.679, 0.893, 12.315], [5.565, 10.211, 12.413], [0.417, 1.93, 16.807], [8.758, 4.352, 12.358], [8.926, 6.031, 7.956], [8.643, 1.626, 8.893], [3.774, 10.405, 6.671], [4.605, 3.287, 13.118], [7.426, 7.227, 13.365], [4.245, 7.67, 7.902], [7.83, 5.786, 5.59], [5.114, 8.489, 10.315], [1.404, 4.589, 6.454], [1.868, 4.63, 15.18], [2.037, 8.555, 11.931], [8.938, 6.659, 6.445], [8.978, 0.225, 6.673], [10.43, 0.798, 12.859], [2.813, 1.052, 8.752], [10.302, 5.806, 10.581], [2.439, 2.353, 9.682], [1.417, 1.977, 10.878], [3.89, 4.74, 10.585], [6.029, 7.619, 12.639], [8.029, 9.513, 7.231], [9.572, 6.396, 15.937], [9.68, 1.47, 23.391], [4.432, 9.303, 22.29], [0.933, 7.864, 23.814], [6.181, 1.468, 23.391], [3.553, 4.614, 16.032], [9.68, 6.719, 23.39], [4.446, 9.861, 20.223], [2.682, 8.187, 21.997], [7.93, 9.306, 22.293], [2.681, 6.716, 23.387], [4.407, 4.625, 20.125], [0.928, 5.424, 23.756], [0.931, 4.053, 22.288], [9.641, 5.23, 19.57], [7.926, 5.426, 23.763], [1.239, 2.791, 18.459], [0.733, 1.381, 19.763], [7.932, 2.618, 23.817], [6.526, 7.677, 16.515], [6.181, 2.939, 22.001], [0.652, 6.513, 19.336], [7.932, 7.867, 23.817], [4.43, 7.864, 23.816], [7.93, 4.056, 22.291], [1.406, 8.407, 15.956], [4.67, 7.98, 17.614], [6.334, 0.115, 19.647], [7.984, 9.466, 20.187], [2.681, 2.936, 21.996], [4.429, 2.615, 23.815], [2.616, 0.126, 19.713], [7.926, 0.177, 23.765], [9.669, 0.217, 21.806], [8.126, 1.263, 19.03], [5.868, 9.776, 17.889], [0.933, 2.615, 23.815], [2.676, 0.212, 21.805], [2.59, 5.512, 19.625], [3.064, 7.191, 18.724], [4.6, 9.523, 15.687], [2.87, 8.995, 14.797], [9.588, 0.03, 15.269], [0.999, 9.37, 20.084], [2.566, 4.382, 17.905], [0.932, 9.303, 22.289], [9.68, 8.191, 22.002], [6.176, 0.216, 21.805], [0.928, 0.174, 23.758], [4.431, 4.054, 22.288], [2.678, 5.462, 21.804], [6.297, 1.354, 16.222], [2.974, 1.692, 18.547], [6.181, 6.716, 23.39], [6.175, 5.465, 21.804], [6.205, 5.462, 19.603], [1.028, 4.115, 20.155], [9.38, 2.612, 14.43], [4.431, 0.173, 23.761], [5.644, 7.243, 19.162], [6.182, 8.189, 22.002], [3.117, 9.683, 17.908], [9.669, 5.466, 21.804], [4.429, 0.922, 17.168], [9.628, 0.101, 19.622], [9.681, 2.94, 22.002], [2.681, 1.467, 23.388], [7.639, 6.043, 16.63], [4.431, 5.422, 23.76], [8.05, 4.08, 16.048], [7.861, 4.238, 20.161], [8.252, 6.258, 18.553], [1.861, 10.085, 11.52], [10.153, 9.955, 17.766], [3.948, 6.582, 16.229], [10.131, 8.106, 14.756], [1.177, 8.206, 18.129], [7.251, 5.971, 14.347], [3.559, 2.302, 15.976], [5.518, 1.734, 18.729], [7.433, 3.8, 13.981], [6.146, 4.764, 17.698], [10.032, 4.009, 18.033], [2.367, 0.282, 14.638], [5.093, 4.012, 14.489], [6.824, 9.738, 15.766], [7.212, 2.767, 17.686], [3.37, 2.327, 13.276], [3.008, 1.69, 14.626], [10.348, 0.51, 16.623], [10.355, 4.076, 15.82]]}, "structure_after_r2SCAN": {"cell_angstrom": [10.5, 10.5, 29.0], "elements": "Si O O O O O O Si O Si O O Si O Si Si O O O O O O O Si O Si Si Si O Si O O Si O Si O O O Si Si O O O O O O Si Si O O O O O O Si Si O O O O O Si Si O O O O Si O Si O Si O Hf Hf O Hf Hf Hf O O Hf Hf O O Hf Hf O Hf O O O O O O O Hf O Hf Hf O O O Hf O O O O O O Hf O O Hf O O O Hf O O O Hf O O O Hf O Hf O O O O O O O Hf Hf O Hf Hf O O O O O O O Gd Gd O O O Gd O O O O Gd Gd O Be Be Gd", "tags": "0001010101010001011001101010100111000001011010011110001100101100101111101222212122212212112121222111122122112211111112222221122111212121122121111111111111111111111", "positions_angstrom": [[4.192, 7.309, 6.305], [10.113, 2.678, 6.981], [5.676, 0.878, 5.183], [4.654, 4.447, 12.006], [7.445, 2.252, 6.688], [3.78, 8.439, 12.502], [2.158, 2.069, 6.459], [5.315, 8.643, 11.923], [2.629, 6.923, 6.077], [9.585, 0.986, 13.989], [1.363, 6.406, 8.405], [2.418, 5.156, 10.626], [7.486, 5.762, 8.639], [6.693, 7.176, 8.526], [5.198, 10.013, 6.002], [8.69, 0.282, 9.778], [8.448, 8.192, 6.438], [7.762, 5.276, 10.133], [8.242, 8.418, 14.083], [10.499, 6.681, 6.038], [5.989, 3.708, 5.315], [3.856, 3.173, 9.977], [1.786, 7.584, 10.666], [3.377, 1.341, 7.255], [1.499, 8.168, 13.292], [1.363, 6.176, 6.777], [0.814, 0.565, 11.359], [5.959, 2.256, 6.065], [6.14, 2.276, 12.559], [1.162, 3.162, 7.141], [6.44, 9.789, 7.023], [8.681, 6.795, 12.118], [1.314, 6.166, 10.011], [10.197, 0.051, 10.301], [8.837, 1.728, 7.285], [5.156, 6.067, 5.945], [8.263, 9.516, 8.841], [6.666, 4.734, 7.685], [5.213, 7.354, 9.143], [8.95, 5.412, 11.267], [4.788, 8.552, 5.399], [7.966, 0.765, 13.564], [4.773, 5.895, 9.794], [4.737, 2.256, 7.165], [7.647, 0.566, 10.976], [1.644, 3.34, 8.696], [6.424, 5.077, 6.091], [6.86, 0.822, 12.344], [5.782, 10.111, 12.45], [0.806, 1.787, 16.736], [8.841, 4.173, 12.244], [8.926, 6.031, 7.956], [8.643, 1.626, 8.893], [3.774, 10.405, 6.671], [4.782, 3.214, 13.076], [7.631, 7.123, 13.33], [4.245, 7.67, 7.902], [7.83, 5.786, 5.59], [5.21, 8.487, 10.313], [1.404, 4.589, 6.454], [2.256, 4.598, 15.115], [2.199, 8.5, 11.898], [8.938, 6.659, 6.445], [8.978, 0.225, 6.673], [10.547, 0.562, 12.774], [2.813, 1.052, 8.752], [10.373, 5.674, 10.515], [2.475, 2.364, 9.677], [1.514, 1.951, 10.908], [3.966, 4.701, 10.572], [6.202, 7.518, 12.626], [8.029, 9.513, 7.231], [9.896, 6.306, 15.905], [10.119, 1.318, 23.304], [4.871, 9.152, 22.204], [1.372, 7.713, 23.728], [6.62, 1.317, 23.305], [3.913, 4.527, 15.992], [10.119, 6.568, 23.303], [4.871, 9.702, 20.145], [3.121, 8.035, 21.911], [8.369, 9.155, 22.207], [3.12, 6.565, 23.3], [4.851, 4.508, 20.046], [1.366, 5.272, 23.67], [1.37, 3.901, 22.202], [10.064, 5.069, 19.51], [8.365, 5.274, 23.677], [1.651, 2.632, 18.383], [1.14, 1.209, 19.65], [8.371, 2.467, 23.731], [6.925, 7.61, 16.485], [6.62, 2.787, 21.915], [1.087, 6.322, 19.299], [8.371, 7.716, 23.731], [4.869, 7.713, 23.729], [8.368, 3.904, 22.205], [1.809, 8.251, 15.894], [5.079, 7.862, 17.588], [6.752, -0.051, 19.582], [8.41, 9.306, 20.116], [3.12, 2.785, 21.91], [4.868, 2.464, 23.729], [3.035, -0.023, 19.651], [8.365, 0.025, 23.679], [10.108, 0.066, 21.72], [8.554, 1.076, 18.978], [6.227, 9.692, 17.803], [1.372, 2.463, 23.728], [3.115, 0.061, 21.718], [3.019, 5.339, 19.564], [3.511, 7.022, 18.696], [4.925, 9.459, 15.591], [3.197, 8.933, 14.729], [9.802, -0.036, 15.262], [1.419, 9.224, 20.022], [2.958, 4.234, 17.841], [1.37, 9.151, 22.203], [10.118, 8.039, 21.916], [6.615, 0.064, 21.719], [1.366, 0.022, 23.672], [4.87, 3.902, 22.202], [3.116, 5.31, 21.718], [6.648, 1.341, 16.2], [3.4, 1.568, 18.53], [6.62, 6.565, 23.304], [6.614, 5.314, 21.717], [6.638, 5.379, 19.562], [1.458, 3.934, 20.079], [9.724, 2.52, 14.343], [4.87, 0.022, 23.675], [6.1, 7.159, 19.109], [6.621, 8.038, 21.916], [3.52, 9.548, 17.866], [10.107, 5.314, 21.718], [4.825, 0.848, 17.146], [10.049, -0.075, 19.553], [10.119, 2.789, 21.916], [3.12, 1.316, 23.302], [7.981, 5.945, 16.605], [4.869, 5.271, 23.674], [8.42, 4.002, 16.023], [8.274, 4.077, 20.069], [8.669, 6.104, 18.51], [2.028, 10.014, 11.415], [10.537, 9.791, 17.675], [4.377, 6.456, 16.225], [10.404, 8.092, 14.797], [1.602, 8.029, 18.074], [7.492, 5.876, 14.337], [3.894, 2.172, 15.946], [5.937, 1.59, 18.732], [7.664, 3.654, 14.002], [6.526, 4.689, 17.667], [10.434, 3.848, 17.984], [2.616, 0.191, 14.596], [5.327, 3.938, 14.429], [7.161, 9.694, 15.687], [7.652, 2.684, 17.738], [3.547, 2.26, 13.269], [3.27, 1.589, 14.624], [10.682, 0.397, 16.58], [10.728, 3.982, 15.754]]}, "run_times": ["melt and quench of 2 cells with the learned potential PET-MAD, 64 runs (163 atoms): 2,070 to 7,181 s each on 4 vCPUs (AMD EPYC, Intel Xeon).", "r²SCAN relaxation in VASP, 127 runs (163 atoms): 736 to 7,932 s each on 16 vCPUs (AMD EPYC, Intel Xeon).", "HSE06 single point in VASP, 4 runs (163 atoms): 1,262 to 3,246 s each on 16 vCPUs (AMD EPYC)."]}